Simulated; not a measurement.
{"formula": "Sr4Cu2Au5", "space_group": "P2/m", "property": "orbital make-up of the electronic states", "method": {"name": "r²SCAN, with Löwdin's projections of the states", "program": "our DFT code", "known_error": "In our tests on 61 crystals, our DFT code and VASP agreed within 0.05 eV on a centre and 1 point on a share nine times in ten, but another choice of orbitals often changes a share by 10 to 60% of itself, and typically moves a centre by 0.1 eV, or by 0.3 for an early metal's d and 0.7 for a metal's p."}, "notes": ["Our DFT code projects the states on free atoms' orbitals, made orthogonal by Löwdin's method, and our own script averages over energy, so counts and shares are approximate.", "A shell's centre is the mean energy of the middle 80% of its filled states, over all its element's atoms, and its marks are the means around their 10% and 90% points. Its count includes its share of the bonds, so a formally empty shell has one too.", "Energies are from the Fermi level, and states are counted down to −12 eV. A shell may have gaps between its marks, so its centre is a mean and needn't be a level. Weight in a distant band can pull a mark far out, and the centre too.", "Densities of states are of both spins, and are converged to about 5%, except beside narrow peaks and in dips. Those at the Fermi level are averaged over about 0.1 eV, so beside a steep edge they take in its tail.", "The empty d shell of Sr is projected on for the shares, and not for the counts.", "The d shell of Sr is wide enough to take in part of the neighbours' states, so its weight at the Fermi level can be too high.", "These states are calculated without spin–orbit coupling, which would split Au 5d."], "caution": "Some of these results are doubtful; see the notes after them.", "values": {"filled_shells": {"Cu 3d": {"electrons_per_atom": 9.9, "centre_eV": -2.74, "lower_mark_eV": -3.9, "upper_mark_eV": -2.1}, "Au 5d": {"electrons_per_atom": 9.8, "centre_eV": -4.66, "lower_mark_eV": -5.5, "upper_mark_eV": -3.5}}, "states_at_the_fermi_level_per_eV_per_atom": 0.29, "mean_states_per_eV_per_atom_in_ranges_from_the_fermi_level": {"−1.5 to 0 eV": 0.28, "−0.3 to 0 eV": 0.29, "0 to 0.3 eV": 0.37, "0 to 1.5 eV": 0.56}, "shares_at_the_fermi_level_percent": {"Sr 4d": 43, "Au 5d": 6, "Cu 3d": 4, "the rest": 48}, "states_at_the_fermi_level_per_eV_per_atom_of_its_element": {"Sr 4d": 0.35, "Cu 3d": 0.058, "Au 5d": 0.037}}, "structure": {"cell": {"a": 7.497, "b": 4.24, "c": 8.699, "beta": 91.73}, "sites": [["Sr", "2m", 0.2361, 0, 0.3737], ["Sr", "2m", 0.2746, 0, 0.8671], ["Cu", "2n", 0.4347, 0.5, 0.6223], ["Au", "1b", 0, 0.5, 0], ["Au", "2n", 0.0948, 0.5, 0.6415], ["Au", "2n", 0.3738, 0.5, 0.1289]], "relaxed_in": "r²SCAN", "starting_structure": "a calculated one from the Alexandria database"}, "ground_state": {"method": "r²SCAN", "program": "our DFT code", "energy_above_hull_meV_per_atom": 74, "magnetic_order": "none"}, "notes_on_the_results": {"notes": ["Within 1.5 eV of the Fermi level the density of states, per eV and atom and averaged over about 0.1 eV, is highest (0.75) at the upper end of that range. Within 1.5 eV of the Fermi level it is lowest (0.23) at −0.70 eV.", "The rest of the states lies in shells that aren't named, such as most elements' outer s, or in no orbital, as between the atoms. At the Fermi level it is so large that the named shells are a poor description. Most metals' empty p shells aren't projected on, so their neighbours' counts and shares take in part of that weight."]}, "run_times": {"this_property": ["Our DFT code, r²SCAN single point with density of states, 2 runs (11 atoms, 180 k-points, 1,152-point k-mesh for the density of states): 44 to 55 s each on 16 vCPUs (AMD EPYC).", "Of these, the runs added for the analysis of the shells (methods run: r²SCAN) used 12 vCPU-minutes.", "Of these, the runs added for the analysis of the Fermi level (methods run: r²SCAN) used 15 vCPU-minutes.", "A calculation may also rest on runs that weren't added for it."]}}